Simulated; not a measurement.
{"formula": "Ti3Pd2Al3", "space_group": "Immm", "property": "magnetic ordering temperature, exchange couplings and magnons", "method": {"name": "r²SCAN linear response, with a classical Monte Carlo", "program": "The DFT code and UppASD 6.0.2"}, "notes": ["The spins are turned slightly, with all the electrons free to relax, and the energy is mapped on E = −Σ J e·e over pairs of unit vectors, so a positive J favours parallel spins.", "The model leaves out anisotropy, which can hold a collinear order against a small gain.", "The Curie–Weiss temperature is much rougher than an ordering temperature, and can have the wrong sign where couplings compete.", "A coupling's neighbours are the number of such pairs that an atom of its first site has, on average.", "An element's sites are numbered as they come in the structure.", "The remaining notes are on the crystal's structure and ground state.", "r²SCAN can give a metal moments that are too large, or that the real one lacks, and can choose the wrong order."], "caution": "Some of these results are doubtful; see the notes after them.", "structure": {"cell": {"a": 4.045, "b": 4.084, "c": 15.073}, "sites": [["Ti", "2a", 0, 0, 0], ["Ti", "4j", 0.5, 0, 0.1275], ["Pd", "4i", 0, 0, 0.247], ["Al", "2c", 0.5, 0.5, 0], ["Al", "4j", 0.5, 0, 0.3655]], "relaxed_in": "r²SCAN", "starting_structure": "a calculated one from the Alexandria database"}, "values": {"curie_temperature_K": null, "mean_field_temperature_K": null, "curie_weiss_temperature_K": 139, "model_keeps_the_order": false, "magnon_bandwidth_meV": null, "mean_spins_with_what_they_induce_μB": {"Ti1": 0.93, "Ti2": 0.55}, "chief_couplings": [{"pair": "Ti1–Ti2", "distance_Å": 2.79, "neighbours": 4, "J_meV": 13.0}, {"pair": "Ti1–Ti2", "distance_Å": 4.95, "neighbours": 8, "J_meV": 3.2}, {"pair": "Ti2–Ti2", "distance_Å": 3.84, "neighbours": 1, "J_meV": -5.4}, {"pair": "Ti2–Ti2", "distance_Å": 4.04, "neighbours": 2, "J_meV": 1.4}, {"pair": "Ti2–Ti2", "distance_Å": 4.08, "neighbours": 2, "J_meV": -2.4}, {"pair": "Ti2–Ti2", "distance_Å": 5.58, "neighbours": 2, "J_meV": -5.4}, {"pair": "Ti2–Ti2", "distance_Å": 8.09, "neighbours": 2, "J_meV": 1.5}, {"pair": "Ti2–Ti2", "distance_Å": 9.89, "neighbours": 8, "J_meV": -0.37}, {"pair": "Ti2–Ti2", "distance_Å": 9.89, "neighbours": 4, "J_meV": 0.07}, {"pair": "Ti1–Ti1", "distance_Å": 4.04, "neighbours": 2, "J_meV": 4.1}, {"pair": "Ti1–Ti1", "distance_Å": 4.08, "neighbours": 2, "J_meV": -10.3}]}, "ground_state": {"method": "r²SCAN", "program": "dft", "energy_above_hull_meV_per_atom": 36, "magnetic_order": "ferromagnetic", "kind_of_order_is_decided_in_this_method": false}, "notes_on_the_results": {"notes": ["In this calculation it is a metal.", "All of one atom's couplings add up to: Ti1 +64.2, Ti2 +14.8 meV. The model fades them out between 12 and 24 Å, and each sum is of the faded ones, though the chief couplings are given whole.", "Cooled in UppASD, the model ends in a spiral or canted state, 3.0 meV per spin below this order. That gain is 16.0% of the cooled state's energy. In that state the Ti1–Ti2 pairs at 2.79 Å that are parallel in this order have a mean cosine of +0.72, and the Ti1–Ti2 pairs at 4.95 Å that are parallel in this order have a mean cosine of +0.22.", "In a classical Monte Carlo (UppASD) the cooled state orders at 59 K, against 155 K in mean field. Since that state isn't the collinear order that was calculated, neither of its temperatures is given as a value. Couplings from small turns may not hold so far from the calculated order, so they suggest only that turning some spins would lower it. Moments this small change their size as they turn, which the model leaves out, so the temperatures may be wrong by a factor of two or more.", "The response is on a k-mesh of 864 points, with a smearing of 0.1 eV.", "A metal's distant couplings converge slowly. In our test on 142 metals of up to 16 atoms, by the force theorem, a k-mesh 1.5 times as fine, with the couplings faded out by 36 Å, changed the mean-field temperature by a median 1%. It changed those stiffnesses and magnon speeds that we would give as values by a median 3%, and one in ten by over 14%, and it reversed the order's stability against small turns in 9 of the metals.", "The remaining notes are on the crystal's structure and ground state.", "The magnetic order is undecided, since the lowest states are too close to rank with confidence."]}, "run_times": {"this_property": ["r²SCAN single point (8 atoms, 147 k-points, spin-polarised, light settings): 16 s on 4 vCPUs (Intel Xeon).", "r²SCAN single point with exchange couplings (8 atoms, 864 k-points, spin-polarised): 14 min on 8 vCPUs (Intel Xeon).", "UppASD, classical Heisenberg Monte Carlo temperature scan with the model's ground state (3 spins and 2,108 couplings per cell, supercells of some thousands of spins): 9.6 min on 4 vCPUs (AMD EPYC).", "Together these used 2.6 vCPU-hours."]}}